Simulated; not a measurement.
{"formula": "Cs2HgSn3S8", "space_group": "P2_12_12_1", "property": "relaxed structure and ground state", "method": {"name": "RPBE", "program": "dft", "in_general": "The crystal is relaxed with density functional theory in a plane-wave PAW code, using RPBE, a GGA functional, with spin. DFT starts from a learned potential's guess (PET-MAD or PET-OMat) where that lies near the starting structure, and from the starting structure too where the guess goes far. A few collinear magnetic orders are tried wherever a moment survives, and the relaxation keeps the starting symmetry unless such an order lowers it. All this is at 0 K, for perfectly ordered crystals, without zero-point energy, spin–orbit coupling, a Hubbard U or long-range dispersion forces."}, "structure": {"cell": {"a": 8.084, "b": 14.639, "c": 18.713}, "sites": [["Cs", "4a", 0.2279, 0.2217, 0.1612], ["Cs", "4a", 0.2452, 0.145, 0.5653], ["Hg", "4a", 0.03, 1.0097, 0.3548], ["Sn", "4a", 0.0253, 0.4726, 0.6485], ["Sn", "4a", 0.2308, 0.4497, 0.9816], ["Sn", "4a", 0.2264, 0.4641, 0.3161], ["S", "4a", -0.0152, 0.0753, 0.745], ["S", "4a", 0.0181, 0.5867, 0.5493], ["S", "4a", 0.0177, 0.9064, 0.2381], ["S", "4a", 0.0229, 0.901, 0.4669], ["S", "4a", 0.2192, 0.879, 0.8565], ["S", "4a", 0.2305, 0.6196, 0.1496], ["S", "4a", 0.2395, 0.6087, 0.9359], ["S", "4a", 0.2279, 0.6221, 0.3628]], "relaxed_in": "RPBE", "starting_structure": "a measured one from the Crystallography Open Database", "before_relaxation": {"space_group": "P2_12_12_1", "cell": {"a": 7.667, "b": 12.341, "c": 17.901}, "sites": [["Cs", "4a", 0.2379, 0.1837, 0.1593], ["Cs", "4a", 0.2458, 0.1368, 0.5541], ["Hg", "4a", 0.0301, 0.9951, 0.3503], ["Sn", "4a", 0.0148, 0.4811, 0.6516], ["Sn", "4a", 0.231, 0.4269, 0.9842], ["Sn", "4a", 0.2344, 0.4534, 0.3196], ["S", "4a", 0.0041, 0.0988, 0.7388], ["S", "4a", 0.0041, 0.6121, 0.5509], ["S", "4a", 0.0246, 0.8854, 0.2294], ["S", "4a", 0.0326, 0.871, 0.4628], ["S", "4a", 0.2288, 0.8666, 0.854], ["S", "4a", 0.231, 0.6222, 0.1593], ["S", "4a", 0.2383, 0.6161, 0.9473], ["S", "4a", 0.2402, 0.6425, 0.3586]]}}, "values": {"volume_Å3_per_atom": 39.54, "density_g_per_cm3": 3.24, "formation_energy_eV_per_atom": -0.597, "band_gap_eV": 1.91, "least_direct_gap_eV": 1.94, "magnetic_order": "none"}, "measured": ["The calculation began from the structure of COD 4001814 (Morris et al., Chemistry of Materials, 2013, doi:10.1021/cm401817r)."], "notes_on_the_results": {"notes": ["Relaxed Cs₂HgSn₃S₈: space group P2_12_12_1, 56 atoms in the primitive cell, 39.54 Å³ per atom, 3.24 g/cm³", "Neighbours: Cs1 has 8 S at 3.85 to 4.66 Å [1 more S at 4.83 Å]. Cs2 has 8 S at 3.79 to 4.40 Å [1 more S at 4.58 Å]. Hg has 4 S at 2.60 to 2.66 Å [HgS₄ tetrahedron, angles 104 to 113°]. Sn1, Sn2 and Sn3 have 4 S at 2.37 to 2.50 Å [SnS₄, with angles of 95 to 119°]. S1 has 2 Sn at 2.45 and 2.50 Å (102° apart) and 2 Cs at 4.03 and 4.10 Å. S2 and S8 have 2 Sn at 2.45 to 2.50 Å (85 to 103° apart) and 1 Cs at 3.99 to 4.06 Å. S3 and S5 have 1 Sn at 2.37 to 2.41 Å, 1 Hg at 2.60 to 2.66 Å (Sn–S–Hg 100 to 106°) and 2 Cs at 3.83 to 3.96 Å. S4 has 1 Sn at 2.38 Å, 1 Hg at 2.63 Å (Sn–S–Hg 99°) and 3 Cs (1 at 4.09, 1 at 4.40 and 1 at 4.53 Å). S6 has 1 Sn at 2.39 Å, 1 Hg at 2.65 Å (Sn–S–Hg 108°) and 1 Cs at 3.79 Å. S7 has 2 Sn at 2.48 and 2.50 Å (85° apart) and 3 Cs (1 at 3.95, 1 at 4.20 and 1 at 4.35 Å). The shortest Sn–Sn distance is 3.36 Å and Hg–Sn 3.82 Å.", "DFT ends in this structure from a learned potential's guess, which lay near the starting structure.", "Formation energy: −0.597 eV per atom, from bcc Cs (space group Im-3m), fcc Hg (space group Fm-3m, not its usual form), grey Sn (space group Fd-3m) and orthorhombic S₈ (space group Fddd).", "Magnetism: no moments survive from a start with parallel spins.", "Band gap (RPBE): 1.91 eV, indirect, from the zone-boundary point k = (0.5, 0.5, 0) to Γ. The least direct gap is 1.94 eV, at Γ. Here k is in the reciprocal axes of the conventional cell."]}, "run_times": {"this_calculation": ["The learned potential PET-MAD, first guess at the structure, which DFT may not use (56 atoms): 11 s on 4 vCPUs (Intel Xeon).", "RPBE single point (56 atoms, 6 k-points, spin-polarised): 35 s on 16 vCPUs (Intel Xeon).", "RPBE relaxation, 3 runs (56 atoms): from 47 s (24 k-points, 2 steps) to 96 s (6 k-points, 6 steps) on 16 vCPUs, summing to 3.4 min.", "RPBE single point with band energies, 2 runs (56 atoms, 6 k-points): 2.2 min (bands at 69 k-points) and 4.2 min (bands at 27 k-points) on 16 vCPUs.", "Together these used 2.8 vCPU-hours."]}}